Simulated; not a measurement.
{"formula": "SrCuScS3", "space_group": "Cmcm", "property": "point defect", "of": {"defect": "Sr on Cu's site"}, "method": {"name": "HSE06 supercell at one k-point, with the atoms held where r²SCAN left them after a search in PBEsol, and corrected for its size", "program": "VASP 6.6.1, with our DFT code for the band gap and the permittivities, and pydefect 0.10.1 for the correction"}, "notes": ["Charges from +1 to −1 were calculated, in a supercell of 60 atoms whose images lie 9.7 Å apart. There, at one mean-value k-point, away from Γ, VASP relaxed eight defect structures with PBEsol, and then, with r²SCAN, the best at each charge that the defect held. A relaxation stops, often at its first step in the second functional, once it is predicted to gain under 4 meV more in the first or 8 meV in the second, and that gain is counted. One that runs out of steps may have up to 50 meV left. The size correction (after Kumagai and Oba) uses a static permittivity of 13 to 21 by axis.", "Only the nearest neighbours are listed, so longer bonds may be left out.", "A shallow level's depth isn't the hybrid's own, since the model takes its mass and permittivity from the study in r²SCAN.", "The remaining notes are on the crystal's structure and ground state.", "r²SCAN puts Cu's and Ag's filled d levels too high, so such a compound's gap is typically 0.6 to 1.1 eV too narrow, and can close."], "caution": "Some of these results are doubtful; see the notes after them.", "structure": {"cell": {"a": 3.827, "b": 12.906, "c": 9.744}, "sites": [["Sr", "4c", 0, 0.2522, 0.25], ["Cu", "4c", 0, 0.5292, 0.25], ["Sc", "4a", 0, 0, 0], ["S", "4c", 0, 0.9275, 0.25], ["S", "8f", 0, 0.3679, 0.5587]], "relaxed_in": "r²SCAN", "starting_structure": "a calculated one, made by putting other elements into a structure from the Materials Project or the Crystallography Open Database and relaxing it with the learned potential PET-OMat"}, "values": {"host_band_gap_eV": 1.89, "stable_charges": [1, 0], "transition_levels": [{"charges": "+1/0", "above_valence_band_eV": 1.85, "below_conduction_band_eV": 0.04, "kind": "shallow donor"}]}, "ground_state": {"method": "r²SCAN", "program": "our DFT code", "energy_above_hull_meV_per_atom": 0, "magnetic_order": "none"}, "notes_on_the_results": {"notes": ["VASP then ran HSE06 on two of the defect's structures and on the perfect cell, with the atoms held. Those are the states that were stable in r²SCAN or might become so, and the hybrid hasn't tested any other charge. The valence-band top is the perfect cell's highest level, moved by r²SCAN's step from its k-point to the true top, and the gap of 1.9 eV is HSE06's by our DFT code.", "As the Fermi level rises through the gap, the defect's charge goes from +1 to 0. (+1/0) is shallow: no deeper state of its electron was found, and a hydrogen-like model with a calculated band mass of 0.76 free-electron masses binds it by roughly 0.035 eV. No negative state was found to be stable in the gap.", "Counting from the valence-band top, the study from r²SCAN's energies, in the same gap, has (+1/0) shallow, about 0.035 eV from the conduction-band bottom by a hydrogen-like model.", "At a charge of +1, it has 4 S at 2.59 to 2.64 Å, where Cu had 4 S at 2.29 to 2.32 Å.", "In HSE06 some of the charge is in a band at a charge of 0, so that state is left out.", "At a charge of −1 the extra electrons spread widely from each of the search's usual starting structures that settled in PBEsol, whose conduction band lies too low. So three distorted starting structures were relaxed again at a k-point where that band lies 0.33 eV higher. None gave a settled structure with those electrons localised in the gap. A DX centre isn't ruled out.", "These further numbers aren't settled. A state at a charge of 0 isn't counted, since some of the charge is in a band. If it is counted, then by HSE06's own states, at +1 and 0, (+1/0) lies 0.07 eV inside the conduction band. The energy of so spread an electron depends on the cell. At its one k-point, the perfect crystal's lowest empty level lies 0.32 eV above the conduction-band bottom, and the electron gains up to 0.11 eV by exchange with itself."], "on_the_method": {"known_error": "This sort of defect wasn't checked systematically, but donors' levels deeper than 0.1 eV were 0.3 eV from measured ones on average, and anion vacancies' 0.5 eV."}}, "run_times": {"this_property": ["Our DFT code, r²SCAN single point (12 atoms, 48 k-points): 9 s on 4 vCPUs (Intel Xeon).", "Our DFT code, HSE06 single point with band energies (12 atoms, 96 k-points, bands at 1 k-point): 73 s on 16 vCPUs (AMD EPYC).", "Our DFT code, r²SCAN single point with band energies (12 atoms, 96 k-points, bands at 4 k-points): 16 s on 4 vCPUs (Intel Xeon).", "Our DFT code, r²SCAN DFPT Γ-point phonons, permittivity and Born charges with their ground state (12 atoms, 96 k-points, further k-points of its own for the field's response): 53 s on 16 vCPUs (AMD EPYC).", "pydefect, finite-size charge corrections, 8 runs: 2 to 4 s each on 4 vCPUs, summing to 20 s.", "Its runs, timed or not, include those on the perfect crystal, and the semilocal search for the defect's structures."]}}